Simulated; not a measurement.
{"material": "amorphous SiO₂/largely crystalline HfO₂ with an oxide layer of 75% In and 25% Ti", "family": "dipole layers between amorphous silica and largely crystalline hafnia", "design": {"dopant": "In", "codopant": "Ti", "share": 25}, "added_cations_1e14_per_cm2": {"In": 5.44, "Ti": 1.81}, "method": "Learned potentials made this structure. NEP89 quenched the two films, and PET-MAD relaxed them, and then, with every mass set to 25 u, melted the middle of the stack at 5000 K, held it at 3200 K for 4.5 ps, cooled it to 1400 K in 9 ps and then to 100 K, and relaxed it. r²SCAN at 500 eV (PAW, Γ point, dipole correction) then relaxed it for up to 12 steps, towards 0.12 eV/Å. Atoms tagged 0 stayed where the potentials put them, and those tagged 2 moved as one body. The undoped stacks' and crystalline oxides' values were calculated beforehand in the DFT code, with the same PAW files. A threshold shift is the vacuum step of a blank, which is the same stack with a layer of HfO₂, less this stack's.", "check_against_measurements": "This method missed its check: for six elements, differences between mean shifts were 0.32 V off, where 0.25 was allowed and predicting no change gives 0.44. That supports a large change's direction, and not its size. The other quantities are unchecked. No measured shift was compared for In. Measured with Ti alone, in other stacks: about +0.25 V for 1 nm of its oxide (Maeng et al., Applied Physics Letters 96, 082905, 2010).", "limits": "There is no silicon channel, gate metal or fixed charge, and the layer was put at the interface by hand. The potentials have no explicit long-range electrostatics. PET-MAD's energies favour large dipoles more than r²SCAN's do, so it probably exaggerates differences between layers. The slab's free faces can set its gap. The melt's height is fixed by an assumed volume for each oxide, which the added thickness mostly repeats.", "note": "This is one small glass. Its step scatters from glass to glass by 0.6 to 1.2 V, depending on the layer, so only the mean of many is a prediction. A state's shares are as the DFT code divides it among the atoms, and another division would give other shares.", "zero_of_the_shifts": "The blank only adds HfO₂ to HfO₂, which should shift nothing, yet its vacuum step lies 0.26 ± 0.05 V from that of the stack with no layer, for an unknown cause. So the zero of these shifts is unsure by about that much, and those from the blank were mostly more negative than the measured ones. This layer's mean shift is negative from the blank and positive from the stack with no layer, so the calculation doesn't show which way it moves a threshold.", "threshold_shift_of_all_cells_V": {"mean": -0.043, "standard_error": 0.065, "cells": 127, "mean_from_the_stack_with_no_layer": 0.22}, "r2SCAN": {"vacuum_step_hafnia_less_silica_eV": -1.345, "slab_gap_eV": 2.749, "highest_filled_state_shares": {"O": 0.95, "Si": 0.0, "Hf": 0.05, "In": 0.0, "Ti": 0.0}, "lowest_empty_state_shares": {"O": 0.51, "Si": 0.02, "Hf": 0.04, "In": 0.37, "Ti": 0.06}, "threshold_shift_V": -0.513, "largest_force_left_eV_per_angstrom": 0.106, "dopants": {"In": {"effective_coordination_number": 4.37, "oxygen_bond_angstrom": 2.117, "share_of_its_oxygens_on_Si": 0.12, "share_of_its_oxygens_on_Hf": 0.83}, "Ti": {"effective_coordination_number": 4.5, "oxygen_bond_angstrom": 1.883, "share_of_its_oxygens_on_Si": 0.0, "share_of_its_oxygens_on_Hf": 0.8}}, "Si_O_Si_bridges": 45, "oxygens_on_one_Si": 6, "O_O_bonds": 0}, "structure_from_the_learned_potentials": {"cell_angstrom": [10.5, 10.5, 29.0], "elements": "O O Si O Si O O O O O Si Si O O O O O O O Si O O Si O O O O O Si O O O O Si O Si O Si O O Si O O O Si O O O Si O Si Si Si Si Si O O O O O O O O O Si Si Si Si O Si O Si Hf O O O Hf Hf O O O O O O Hf Hf O O O O O O O O O O O O O O O Hf Hf O O Hf Hf O O Hf Hf O O O Hf O O Hf Hf Hf O Hf O O O O O Hf O O Hf Hf O Hf O O O O Hf Hf O O Hf Hf O In In O O In O O O In O O Ti O O In Ti O In O O", "tags": "000100110111100000111011001101010000010101100100101111111100111110000000112212212121222121111221222222112111122221221122112121122211211112121112111111111111111111111", "positions_angstrom": [[3.497, 2.172, 6.25], [4.709, 10.22, 8.577], [0.591, 2.062, 8.612], [7.471, 2.594, 9.292], [2.102, 1.363, 6.26], [1.678, 7.81, 5.152], [0.829, 2.076, 10.216], [2.946, 3.348, 11.288], [9.574, 1.588, 8.268], [8.589, 0.507, 10.486], [6.881, 4.017, 9.744], [9.335, 5.313, 11.399], [5.555, 3.906, 10.67], [1.025, 2.388, 5.595], [9.637, 4.157, 6.343], [4.038, 8.484, 5.804], [7.383, 0.137, 8.219], [5.687, 0.768, 6.41], [4.238, 5.148, 12.62], [4.121, 4.465, 11.178], [10.199, 6.001, 10.202], [10.448, 8.305, 8.885], [4.537, 1.017, 9.545], [8.008, 4.692, 10.708], [1.365, 6.654, 7.533], [8.922, 6.267, 7.964], [8.264, 7.758, 10.163], [2.319, 7.804, 9.806], [2.509, 8.99, 5.91], [9.077, 9.246, 12.293], [2.26, 10.498, 5.385], [3.126, 0.953, 10.341], [4.19, 7.248, 8.181], [8.236, 1.189, 9.087], [9.948, 6.637, 5.618], [6.011, 10.142, 7.552], [7.526, 5.428, 5.923], [3.763, 7.072, 9.737], [5.747, 3.474, 6.325], [4.685, 7.719, 10.888], [4.978, 2.168, 6.865], [8.926, 6.571, 12.407], [10.209, 4.332, 12.313], [4.911, 2.234, 8.508], [9.001, 5.64, 6.472], [0.183, 5.084, 16.0], [5.216, 6.1, 6.285], [1.629, 1.094, 7.809], [0.363, 1.366, 13.672], [0.963, 3.523, 7.972], [5.186, 8.293, 12.315], [9.439, 7.087, 9.248], [5.584, 0.741, 12.279], [2.147, 1.968, 11.161], [8.263, 7.923, 11.792], [3.618, 5.503, 10.04], [4.642, 7.68, 13.693], [1.692, 1.438, 12.671], [6.573, 4.87, 8.378], [2.074, 9.091, 7.463], [7.122, 0.53, 12.739], [5.664, 1.081, 10.698], [9.552, 1.35, 12.747], [4.803, 1.836, 13.155], [8.57, 0.287, 12.067], [6.244, 4.941, 6.771], [4.938, 7.596, 6.813], [1.471, 7.997, 8.458], [6.199, 8.6, 7.085], [1.042, 6.544, 5.934], [1.518, 5.007, 5.65], [0.704, 3.779, 6.37], [9.523, 8.984, 19.486], [5.046, 8.105, 19.585], [6.397, 6.552, 22.032], [9.897, 4.029, 21.843], [6.442, 6.392, 19.651], [8.146, 5.436, 22.325], [8.142, 9.315, 23.778], [8.184, 0.08, 20.217], [6.397, 4.027, 21.841], [8.087, 5.299, 20.178], [2.896, 6.551, 22.034], [1.154, 4.987, 20.09], [4.646, 5.437, 22.324], [1.145, 0.189, 22.31], [8.15, 6.876, 23.845], [8.816, 1.224, 16.254], [9.896, 1.308, 22.024], [3.146, 10.448, 18.014], [6.627, 6.017, 17.71], [4.593, 0.083, 20.201], [6.188, 0.865, 18.445], [4.644, 9.316, 23.782], [4.646, 6.876, 23.848], [7.726, 7.98, 19.854], [6.393, 9.28, 21.829], [4.644, 4.062, 23.794], [9.896, 6.554, 22.023], [4.644, 1.621, 23.839], [9.896, 9.282, 21.827], [6.397, 8.026, 23.415], [3.708, 6.023, 14.29], [8.134, 9.538, 17.951], [2.896, 9.277, 21.828], [6.254, 4.136, 16.736], [1.104, 1.227, 18.581], [5.174, 8.758, 16.818], [4.612, 5.5, 20.217], [1.145, 5.437, 22.323], [9.896, 8.024, 23.41], [1.147, 4.063, 23.795], [1.146, 1.62, 23.841], [9.976, 2.029, 19.459], [2.896, 8.025, 23.415], [2.895, 1.303, 22.023], [7.935, 8.499, 15.38], [1.103, 6.833, 17.279], [9.896, 2.77, 23.422], [6.396, 2.769, 23.421], [0.322, 10.443, 14.52], [9.262, 9.671, 16.202], [8.145, 4.062, 23.797], [2.348, 5.02, 17.669], [2.894, 4.027, 21.839], [2.498, 7.987, 18.278], [2.724, 2.397, 19.232], [4.644, 0.187, 22.309], [1.141, 6.875, 23.845], [6.396, 1.304, 22.026], [4.432, 1.768, 18.049], [3.15, 9.221, 19.755], [8.146, 1.62, 23.843], [3.044, 4.364, 19.603], [1.315, 10.31, 20.117], [0.436, 2.936, 17.396], [2.78, 7.351, 15.872], [1.144, 9.315, 23.781], [9.283, 3.197, 16.078], [8.146, 0.19, 22.309], [7.714, 4.113, 15.375], [0.0, 10.176, 17.907], [6.406, 9.626, 19.611], [2.896, 2.769, 23.419], [4.832, 3.684, 18.364], [3.904, 1.44, 14.882], [0.616, 5.16, 13.89], [5.34, 2.3, 16.24], [3.095, 9.989, 15.186], [6.445, 7.329, 16.004], [0.242, 8.173, 16.016], [8.086, 3.421, 17.846], [1.788, 6.863, 13.492], [8.22, 1.344, 18.394], [2.464, 4.416, 14.779], [5.269, 5.586, 15.551], [3.458, 8.92, 16.722], [2.782, 2.156, 16.521], [4.771, 9.85, 12.419], [9.718, 4.101, 19.691], [1.811, 3.77, 16.421], [0.292, 2.671, 14.654], [1.536, 8.694, 14.411], [6.776, 8.092, 12.326], [10.329, 7.352, 18.686]]}, "structure_after_r2SCAN": {"cell_angstrom": [10.5, 10.5, 29.0], "elements": "O O Si O Si O O O O O Si Si O O O O O O O Si O O Si O O O O O Si O O O O Si O Si O Si O O Si O O O Si O O O Si O Si Si Si Si Si O O O O O O O O O Si Si Si Si O Si O Si Hf O O O Hf Hf O O O O O O Hf Hf O O O O O O O O O O O O O O O Hf Hf O O Hf Hf O O Hf Hf O O O Hf O O Hf Hf Hf O Hf O O O O O Hf O O Hf Hf O Hf O O O O Hf Hf O O Hf Hf O In In O O In O O O In O O Ti O O In Ti O In O O", "tags": "000100110111100000111011001101010000010101100100101111111100111110000000112212212121222121111221222222112111122221221122112121122211211112121112111111111111111111111", "positions_angstrom": [[3.497, 2.172, 6.25], [4.709, 10.22, 8.577], [0.591, 2.062, 8.612], [7.481, 2.59, 9.27], [2.102, 1.363, 6.26], [1.678, 7.81, 5.152], [0.855, 2.061, 10.209], [2.951, 3.344, 11.282], [9.574, 1.588, 8.268], [8.621, 0.505, 10.478], [6.896, 4.006, 9.727], [9.354, 5.271, 11.391], [5.556, 3.836, 10.608], [1.025, 2.388, 5.595], [9.637, 4.157, 6.343], [4.038, 8.484, 5.804], [7.383, 0.137, 8.219], [5.687, 0.768, 6.41], [4.395, 5.079, 12.561], [4.15, 4.43, 11.13], [10.21, 5.981, 10.196], [10.448, 8.305, 8.885], [4.578, 1.014, 9.538], [8.014, 4.675, 10.697], [1.365, 6.654, 7.533], [8.922, 6.267, 7.964], [8.258, 7.716, 10.163], [2.318, 7.797, 9.808], [2.509, 8.99, 5.91], [9.102, 9.189, 12.255], [2.26, 10.498, 5.385], [3.174, 0.949, 10.321], [4.19, 7.248, 8.181], [8.236, 1.189, 9.087], [9.948, 6.637, 5.618], [6.011, 10.142, 7.552], [7.526, 5.428, 5.923], [3.765, 7.069, 9.728], [5.747, 3.474, 6.325], [4.722, 7.741, 10.83], [4.978, 2.168, 6.865], [8.937, 6.515, 12.402], [10.223, 4.262, 12.28], [4.911, 2.234, 8.508], [9.001, 5.64, 6.472], [0.398, 4.935, 15.93], [5.216, 6.1, 6.285], [1.629, 1.094, 7.809], [0.507, 1.201, 13.619], [0.963, 3.523, 7.972], [5.208, 8.265, 12.276], [9.45, 7.072, 9.25], [5.664, 0.723, 12.248], [2.185, 1.946, 11.127], [8.277, 7.866, 11.793], [3.63, 5.501, 10.035], [4.576, 7.627, 13.596], [1.797, 1.322, 12.599], [6.573, 4.87, 8.378], [2.074, 9.091, 7.463], [7.194, 0.514, 12.725], [5.728, 1.039, 10.666], [9.656, 1.239, 12.761], [4.875, 1.818, 13.113], [8.633, 0.237, 12.05], [6.244, 4.941, 6.771], [4.938, 7.596, 6.813], [1.471, 7.997, 8.458], [6.199, 8.6, 7.085], [1.042, 6.544, 5.934], [1.518, 5.007, 5.65], [0.704, 3.779, 6.37], [9.817, 8.774, 19.38], [5.348, 7.901, 19.444], [6.713, 6.332, 21.896], [10.213, 3.808, 21.706], [6.754, 6.181, 19.546], [8.463, 5.216, 22.188], [8.458, 9.095, 23.642], [8.492, -0.125, 20.078], [6.713, 3.807, 21.704], [8.399, 5.081, 20.04], [3.212, 6.331, 21.898], [1.48, 4.805, 19.968], [4.962, 5.217, 22.188], [1.461, -0.031, 22.174], [8.466, 6.656, 23.708], [9.066, 1.03, 16.147], [10.212, 1.088, 21.888], [3.45, 10.232, 17.882], [6.903, 5.776, 17.607], [4.896, -0.11, 20.051], [6.504, 0.672, 18.323], [4.96, 9.096, 23.646], [4.962, 6.656, 23.711], [8.031, 7.767, 19.75], [6.71, 9.059, 21.692], [4.961, 3.842, 23.657], [10.213, 6.334, 21.886], [4.96, 1.4, 23.703], [10.213, 9.062, 21.69], [6.713, 7.806, 23.278], [3.903, 5.874, 14.256], [8.382, 9.269, 17.823], [3.212, 9.057, 21.692], [6.475, 3.922, 16.608], [1.388, 1.047, 18.447], [5.441, 8.549, 16.67], [4.926, 5.288, 20.084], [1.461, 5.216, 22.187], [10.213, 7.804, 23.273], [1.463, 3.843, 23.659], [1.462, 1.4, 23.705], [10.277, 1.847, 19.364], [3.212, 7.805, 23.279], [3.211, 1.083, 21.886], [8.22, 8.269, 15.25], [1.356, 6.63, 17.173], [10.212, 2.55, 23.286], [6.712, 2.549, 23.284], [0.524, 10.267, 14.427], [9.509, 9.474, 16.094], [8.461, 3.842, 23.66], [2.621, 4.816, 17.553], [3.21, 3.807, 21.703], [2.767, 7.79, 18.17], [3.0, 2.182, 19.146], [4.96, -0.033, 22.172], [1.457, 6.655, 23.708], [6.712, 1.084, 21.89], [4.72, 1.528, 17.984], [3.458, 9.016, 19.63], [8.462, 1.4, 23.706], [3.359, 4.148, 19.479], [1.628, 10.121, 19.976], [0.631, 2.8, 17.322], [2.993, 7.146, 15.792], [1.461, 9.095, 23.645], [9.475, 3.015, 15.985], [8.462, -0.03, 22.173], [7.918, 3.915, 15.239], [0.224, 10.013, 17.816], [6.715, 9.402, 19.45], [3.212, 2.549, 23.282], [5.101, 3.457, 18.261], [4.043, 1.255, 14.826], [0.792, 4.984, 13.812], [5.529, 2.074, 16.143], [3.282, 9.807, 15.123], [6.756, 7.115, 15.948], [0.506, 8.01, 15.938], [8.266, 3.203, 17.704], [1.927, 6.674, 13.418], [8.527, 1.156, 18.3], [2.658, 4.25, 14.691], [5.513, 5.426, 15.44], [3.72, 8.712, 16.613], [2.93, 1.942, 16.485], [4.851, 9.834, 12.415], [10.063, 3.926, 19.562], [2.019, 3.586, 16.328], [0.504, 2.512, 14.594], [1.767, 8.519, 14.295], [6.791, 8.02, 12.339], [10.606, 7.14, 18.59]]}, "run_times": ["melt and quench of 2 cells with the learned potential PET-MAD, 64 runs (165 atoms): 2,012 to 5,506 s each on 4 vCPUs (AMD EPYC, Intel Xeon).", "r²SCAN relaxation, 127 runs (165 atoms): 102 to 1,129 s each on 16 vCPUs (AMD EPYC, Intel Xeon).", "HSE06 single point, 4 runs (165 atoms): 474 to 1,427 s each on 16 vCPUs (AMD EPYC, Intel Xeon)."]}